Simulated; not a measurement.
{"formula": "Cs3AsS4", "space_group": "Pnma", "property": "point defect", "of": {"defect": "Mo on As's site"}, "method": {"name": "HSE06 supercell at one k-point, with the atoms held where r²SCAN+rVV10 left them after a search in PBEsol, and corrected for its size", "program": "VASP 6.6.1, with our DFT code for the band gap and the permittivities, and pydefect 0.10.1 for the correction"}, "notes": ["Charges from +1 to −1 were calculated, in a supercell of 64 atoms whose images lie 13.7 Å apart. There, at one mean-value k-point, away from Γ, VASP relaxed twelve defect structures with PBEsol, and then, with r²SCAN+rVV10, the best at each charge that the defect held. A relaxation stops, often at its first step in the second functional, once it is predicted to gain under 4 meV more in the first or 8 meV in the second, and that gain is counted. One that runs out of steps may have up to 50 meV left. The size correction (after Kumagai and Oba) uses a static permittivity of 6.5 to 8.5 by axis.", "Where Mo has a partly filled d or f shell, its levels are less sure, since its structures and spins come from semilocal functionals, and a hybrid too can misplace such a shell.", "Each charge's spin was chosen at a k-point that splits degenerate levels, and in PBEsol unless another came close there, so a higher one may be the true one. Only the nearest neighbours are listed, so longer bonds may be left out.", "The remaining notes are on the crystal's structure and ground state.", "The gap in r²SCAN+rVV10 is typically 20 to 30% too narrow, by our tests."], "caution": "Some of these results are doubtful; see the notes after them.", "structure": {"cell": {"a": 9.691, "b": 11.579, "c": 9.68}, "sites": [["Cs", "4c", 0.1577, 0.25, 0.0938], ["Cs", "8d", 0.0373, 0.5391, 0.2956], ["As", "4c", 0.2255, 0.25, 0.522], ["S", "4c", 0.018, 0.25, 0.4343], ["S", "4c", 0.2129, 0.25, 0.746], ["S", "8d", 0.1682, 0.5948, 0.9551]], "relaxed_in": "r²SCAN+rVV10", "starting_structure": "a calculated one from the Alexandria database"}, "values": {"host_band_gap_eV": 3.47, "stable_charges": [1, 0, -1], "transition_levels": [{"charges": "+1/0", "above_valence_band_eV": 1.87, "below_conduction_band_eV": 1.61}, {"charges": "0/-1", "above_valence_band_eV": 2.94, "below_conduction_band_eV": 0.53}]}, "ground_state": {"method": "r²SCAN+rVV10", "program": "our DFT code", "energy_above_hull_meV_per_atom": 0, "magnetic_order": "none"}, "notes_on_the_results": {"notes": ["VASP then ran HSE06 on three of the defect's structures and on the perfect cell, with the atoms held. Those are the states that were stable in r²SCAN or might become so, with any other spin that lay lowest in PBEsol but that neither of the two could hold, and the hybrid hasn't tested any other charge. The valence-band top is the perfect cell's highest level, moved by r²SCAN's step from its k-point to the true top, and the gap of 3.5 eV is HSE06's by our DFT code.", "As the Fermi level rises through the gap, the defect's charge goes from +1 to 0, then −1. (+1/0) lies 1.87 eV above the valence-band top and 1.61 eV below the conduction-band bottom. (0/−1) lies 2.94 eV above the valence-band top and 0.53 eV below the conduction-band bottom.", "Counting from the valence-band top, the study from r²SCAN+rVV10's energies, in the same gap, has (+1/0) at 1.95 eV; (0/−1) at 2.96 eV.", "At a charge of +1, it has 4 S at 2.20 Å, where As had 4 S at 2.17 Å. At a charge of 0, with one unpaired electron and 94% of the atoms' spin on one Mo, it has 4 S at 2.25 Å, where As had 4 S at 2.17 Å. At a charge of −1, with two unpaired electrons and 94% of the atoms' spin on one Mo, it has 4 S at 2.30 Å, where As had 4 S at 2.17 Å.", "In the study in r²SCAN, the last electron at a charge of −1 is bound hardly more deeply, if at all, than one that traps itself in the perfect crystal, which gains 0.60 eV with its self-interaction avoided. So it may belong or pass to the host, and that charge may not be stable. HSE06 often makes so wide a gap too narrow, by a few tenths of an eV or, in the widest, by over 2 eV, so levels may lie further from one edge or both than is given, and one just inside the true gap may be missed."], "on_the_method": {"known_error": "Twenty donors' levels were 0.13 eV from measured ones on average, but the eight deeper than 0.1 eV were 0.3 off and the worst 1.2."}}, "run_times": {"this_property": ["Our DFT code, r²SCAN single point (32 atoms, 8 k-points): 21 s on 4 vCPUs (Intel Xeon).", "Our DFT code, r²SCAN single point (32 atoms, 36 k-points): 8 s on 16 vCPUs (AMD EPYC).", "Our DFT code, r²SCAN single point with band energies, 3 runs (32 atoms): from 9 s (3×3×3 k-mesh, bands at 4 k-points) to 41 s (8 k-points, bands at 46 k-points) on 16 vCPUs, summing to 64 s.", "Our DFT code, HSE06 single point (32 atoms, 4 k-points): 92 s on 32 vCPUs (Intel Xeon).", "Our DFT code, r²SCAN DFPT Γ-point phonons, permittivity and Born charges with their ground state (32 atoms, 3×3×3 k-mesh, further k-points of its own for the field's response): 3.9 min on 16 vCPUs (Intel Xeon).", "pydefect, finite-size charge corrections, 13 runs: 2 to 4 s each on 4 vCPUs (AMD EPYC), summing to 32 s.", "Its runs, timed or not, include those on the perfect crystal, and the semilocal search for the defect's structures."]}}